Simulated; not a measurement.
{"formula": "BaRh2Si9", "space_group": "C2/c", "property": "Seebeck coefficient against doping and temperature", "of": {"carriers": "electrons"}, "method": {"name": "Boltzmann equation at a constant relaxation time, on HSE06's bands with spin–orbit coupling, as our own script fitted them to its levels and r²SCAN's", "program": "The DFT code and BoltzTraP2 26.3.1", "known_error": "In our tests on five undoped semimetals at 300 K, it had the wrong sign in two, and missed the measured coefficients by 8 to 79 μV/K, while it gave another, Fe₂VAl, a false gap of about 1 eV. In later tests with the DFT code on ScAs and WSi₂, whose bands overlap by over 1 eV, it had the right signs, and missed their small coefficients by up to 7 μV/K. In our tests on 16 doped crystals with gaps under 1 eV in r²SCAN, it missed 66 measured coefficients by 20 μV/K in the median, and nine in ten by under 70. Our checks add no k-points between the lines that a note describes, so a value can occasionally be off by several times what they show, above all where many bands cross near an edge, as in a supercell."}, "notes": ["In an intermetallic compound of a transition metal, HSE06 can make the gap far too wide.", "Each mass is that of one parabolic band with as many electrons and the same conductivity or Seebeck coefficient. Those are of the electrons alone, and count the undoped crystal's own among them.", "The values without an axis are for grains of all orientations side by side. In so low a symmetry the axes are the conductivity's principal ones, which are found anew at each doping and temperature.", "While one sign of carrier conducts, the coefficient depends on how the relaxation time changes with energy, and not on its length. The second set of values has scattering in proportion to the density of states, which in doped crystals missed measurements by more, nearly always falling short, and sometimes had the wrong sign.", "The highest power factor is sought among the dopings of 10¹⁷ to 10²¹ per cm³ that give the coefficient the carriers' own sign, and leave the Fermi level within 0.5 eV of the gap.", "Doping only moves the Fermi level in the static crystal's bands, which is crude at 10²¹ per cm³. Phonon drag and polarons are left out, and whether the crystal can be so doped or so heated isn't calculated.", "The remaining notes are on the crystal's structure and ground state.", "In an intermetallic compound, boride, carbide or silicide of a transition metal, the gap in r²SCAN can be too wide as well as too narrow."], "caution": "Some of these results are doubtful; see the notes after them.", "values": {"net_doping_per_cm3": [1e+18, 1e+19, 1e+20, 1e+21], "seebeck_coefficient_microvolt_per_K": {"300 K": [-486, -294, -119, -17], "600 K": [74, -246, -191, -44], "900 K": [81, 16, -195, -75]}, "seebeck_coefficient_with_scattering_by_density_of_states_microvolt_per_K": {"300 K": [-448, -256, -76, 2], "600 K": [-39, -252, -160, -3], "900 K": [-69, -112, -184, -19]}, "seebeck_coefficient_by_axis_microvolt_per_K": {"best conducting": {"300 K": [-504, -308, -136, -15], "600 K": [299, -361, -208, -39], "900 K": [284, 250, -233, -67]}, "second": {"300 K": [-462, -271, -81, -26], "600 K": [-283, -60, -130, -61], "900 K": [-186, -223, -56, -99]}, "third": {"300 K": [-502, -311, -146, 8], "600 K": [-54, -317, -222, -14], "900 K": [-31, -98, -241, -47]}}, "conductivity_over_relaxation_time_1e18_per_ohm_m_s": {"300 K": [0.043, 0.42, 3.9, 29], "600 K": [0.32, 0.47, 3.6, 29], "900 K": [1.7, 1.7, 3.7, 28]}, "conductivity_over_relaxation_time_by_axis_1e18_per_ohm_m_s": {"best conducting": {"300 K": [0.058, 0.58, 5.8, 56], "600 K": [0.53, 0.66, 5.9, 54], "900 K": [2.6, 2.3, 6.1, 51]}, "second": {"300 K": [0.052, 0.51, 3.9, 26], "600 K": [0.28, 0.51, 2.7, 26], "900 K": [1.6, 1.8, 2.5, 25]}, "third": {"300 K": [0.019, 0.19, 1.9, 6.0], "600 K": [0.14, 0.25, 2.1, 6.5], "900 K": [0.84, 0.89, 2.4, 7.0]}}, "undoped_seebeck_coefficient_microvolt_per_K": {"300 K": 216, "600 K": 133, "900 K": 88}, "undoped_seebeck_coefficient_with_scattering_by_density_of_states_microvolt_per_K": {"300 K": null, "600 K": 9, "900 K": -64}, "undoped_seebeck_coefficient_by_axis_microvolt_per_K": {"best conducting": {"300 K": 434, "600 K": 335, "900 K": 287}, "second": {"300 K": -359, "600 K": -245, "900 K": -182}, "third": {"300 K": 134, "600 K": 9, "900 K": -24}}, "undoped_conductivity_over_relaxation_time_1e18_per_ohm_m_s": {"300 K": 0.0044, "600 K": 0.33, "900 K": 1.7}, "undoped_conductivity_over_relaxation_time_by_axis_1e18_per_ohm_m_s": {"best conducting": {"300 K": 0.0084, "600 K": 0.57, "900 K": 2.6}, "second": {"300 K": 0.0029, "600 K": 0.26, "900 K": 1.6}, "third": {"300 K": 0.0017, "600 K": 0.14, "900 K": 0.84}}, "undoped_carriers_of_each_sign_per_cm3": {"300 K": 3.7e+16, "600 K": 3.4e+18, "900 K": 2.1e+19}, "fermi_level_above_the_conduction_band_bottom_eV": {"300 K": [-0.09, -0.02, 0.06, 0.36], "600 K": [-0.16, -0.1, 0.03, 0.35], "900 K": [-0.14, -0.13, -0.01, 0.33]}, "conductivity_mass_in_electron_masses": {"300 K": [0.66, 0.67, 0.73, 0.96], "600 K": [0.75, 0.75, 0.79, 0.98], "900 K": [0.82, 0.82, 0.84, 1.0]}, "seebeck_mass_in_electron_masses": {"300 K": [0.98, 0.97, 0.96, 0.57], "600 K": [0.97, 0.97, 0.97, 0.74], "900 K": [0.94, 0.94, 0.93, 0.87]}, "highest_power_factor_over_relaxation_time_1e10_W_per_m_K2_s": {"300 K": 5.6, "600 K": 14, "900 K": 21}, "doping_at_that_power_factor_per_cm3": {"300 K": 7e+19, "600 K": 2e+20, "900 K": 3e+20}, "seebeck_coefficient_at_that_power_factor_microvolt_per_K": {"300 K": -146, "600 K": -150, "900 K": -144}, "gap_of_these_bands_eV": 0.33}, "structure": {"cell": {"a": 6.235, "b": 21.366, "c": 6.249, "beta": 90.36}, "sites": [["Ba", "4e", 0, 0.1869, 0.25], ["Rh", "4e", 0, 0.569, 0.25], ["Rh", "4e", 0, 0.9318, 0.25], ["Si", "4e", 0, 0.7504, 0.25], ["Si", "8f", 0.0006, 0.3402, 0.5248], ["Si", "8f", 0.1264, 0.0435, 0.1113], ["Si", "8f", 0.128, 0.4555, 0.3889], ["Si", "8f", 0.2267, 0.159, 0.7528]], "relaxed_in": "r²SCAN", "starting_structure": "a calculated one from the Materials Project"}, "ground_state": {"method": "r²SCAN", "program": "dft", "energy_above_hull_meV_per_atom": 11, "magnetic_order": "none"}, "notes_on_the_results": {"notes": ["The bands are r²SCAN's, corrected by a fit to HSE06's own levels at 36 k-points. Near the edges the fit misses a point that is left out of it by about 6 meV, on average.", "The bands have a gap of 0.33 eV, against a gap of 0.14 eV in r²SCAN with spin–orbit coupling. HSE06 was made self-consistent on a thin k-mesh, which can widen a narrow gap by about 0.05 eV.", "Within 0.3 eV of their bottom, the conduction bands have minima at a point near k = (0.02, 0.98, 0.15) (2 valleys) and at Γ (one valley, 0.08 eV higher). Here k is in the reciprocal axes of the conventional cell. Valleys with a barrier of under 15 meV between them count as one. Where two bands cross, the interpolation can make the crossing look like a valley.", "The sums count the calculated bands' states within 1.2 eV of the band edges, with BoltzTraP2's limit on the Fermi function's argument (fd._FD_XMAX) set to 60. For the second set, our script finds the mean squared velocity at each energy in bins of 0.005 meV, on up to eight randomly shifted k-meshes.", "BoltzTraP2 interpolated the bands from 2,269 k-points that symmetry leaves distinct, and misses further points near the edges by about 1 meV. The crystal's lattice planes lie up to 10.7 Å apart, so each k-point near a band edge was put on a line of 16 across the zone, at right angles to those planes. As a check, the sums were repeated with lines of half as many, and with a Fourier series that is smoother from one line to the next, each time with other random shifts. That changes the given tables of Seebeck coefficients and conductivities by 5% or less, with a coefficient's size taken as at least 86 μV/K and at most 500. Any that it changes by over 5%, or doesn't give, is null, as is an axis's coefficient wherever its conductivity is. So is any mass or power factor that rests on one, or itself changes by over 10%, or whose best doping isn't settled.", "The undoped crystal's own electrons and holes change the coefficient by 10 μV/K or more up to 10¹⁹ per cm³ at 600 K and up to 10²⁰ at 900 K, and the second set's often at heavier doping and lower temperature too. Those values, of which some even have their sign reversed, hang on the gap, and on giving electrons and holes the same relaxation time.", "The undoped values hang on the gap, and the coefficient above all on the assumption that electrons and holes have the same relaxation time. At 900 K the two sets disagree even in its sign, so the bands alone don't settle it. At 300 K they hold only for a perfect crystal, since a real one's defects can outnumber so few carriers."]}, "run_times": {"this_property": ["r²SCAN+SOC single point with band energies, 10 runs (24 atoms, 48 k-points): from 23 s (bands at 4 k-points) to 85 s (bands at 86 k-points) on 16 vCPUs (AMD EPYC), summing to 9.3 min.", "Gaussian-process model of a hybrid's correction to the bands, 3 runs: 2 s each on 4 vCPUs (AMD EPYC), summing to 6 s.", "HSE06+SOC single point with band energies, 3 runs (24 atoms, 10 k-points, light settings): from 78 s (bands at 9 k-points) to 94 s (bands at 12 k-points) on 32 vCPUs (AMD EPYC), summing to 4.2 min.", "r²SCAN+SOC single point with band energies, 20 runs (24 atoms, 48 k-points): from 80 s (bands at 92 k-points) to 12 min (bands at 91 k-points) on 16 vCPUs (Intel Xeon), summing to 71 min.", "BoltzTraP2, band interpolation and Boltzmann transport, 3 runs (24 atoms, 11 bands): from 15 s (1,165 irreducible k-points) to 38 s (2,269 irreducible k-points) on 4 vCPUs (AMD EPYC), summing to 88 s.", "BoltzTraP2, band interpolation and search for valleys (24 atoms, 11 bands, 441 irreducible k-points): 4 s on 4 vCPUs (AMD EPYC).", "Together these used 24 vCPU-hours."]}}